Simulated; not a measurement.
{"formula": "K2CrF6", "space_group": "P6_3mc", "property": "magnetic ground state among collinear orders", "method": {"name": "r²SCAN+U (U = 1 eV on Cr)", "program": "dft", "known_error": "On oxides and halides with a U in our tests, it told rightly whether a magnet has a net moment or is an antiferromagnet in 158 of 184, missed measured ordered moments by 0.3 μB on average, and gave an order to 10 of 11 that really have none. Its competing phases and elements may have used any of our builds. Put on one zero, their energies agreed within 0.13 meV per atom in nine of ten, but about one magnetic run in fifty ended in another state."}, "notes": ["The moments are spins alone, and a site's is that within a sphere whose radius is about 0.4 of its atom's shortest bond.", "In our tests on five chlorides and bromides, the gap in r²SCAN with a U was up to 1.5 eV too narrow. We have tested no fluoride, whose gap may be several eV too narrow."], "caution": "Some of these results are doubtful; see the notes after them.", "values": {"magnetic_order": "ferromagnetic", "kind_of_order_is_decided_in_this_method": false, "net_moment_μB_per_formula_unit": 2.0, "magnetisation_T": 0.18, "site_moments_μB": {"Cr": 1.63}, "list_of_orders": [{"order": "parallel spins", "energy_meV_per_magnetic_atom": 0}, {"order": "spins opposed in 1/3 of the Cr–Cr pairs at 5.67 Å and 2/3 at 5.70 Å", "energy_meV_per_magnetic_atom": 0.1}, {"order": "spins opposed in half of the Cr–Cr pairs at 5.67 Å and none at 5.70 Å", "energy_meV_per_magnetic_atom": 0.2}, {"order": "spins opposed in half of the Cr–Cr pairs at 5.67 Å and 2/3 at 5.70 Å", "energy_meV_per_magnetic_atom": 0.2}, {"order": "spins opposed in all of the Cr–Cr pairs at 5.67 Å and none at 5.70 Å", "energy_meV_per_magnetic_atom": 0.3}]}, "structure": {"cell": {"a": 5.7, "c": 9.238}, "sites": [["K", "2a", 0, 0, 0], ["K", "2b", "1/3", "2/3", 0.2272], ["Cr", "2b", "1/3", "2/3", 0.8424], ["F", "6c", 0.1785, 0.8215, 0.7343], ["F", "6c", 0.4827, 0.5173, 0.9596]], "relaxed_in": "r²SCAN+U (U = 1 eV on Cr)", "starting_structure": "a calculated one from the Open Quantum Materials Database"}, "ground_state": {"method": "r²SCAN+U", "program": "dft", "energy_above_hull_meV_per_atom": 6}, "notes_on_the_results": {"notes": ["By their coarse meshes of k-points, the list's energies can be several meV off.", "The lowest orders that were compared lie within 1 meV per magnetic atom of each other, so in this method the crystal would order only below about 10 K, if at all, unless other pairs of spins couple more strongly.", "The crystal lies 6 meV per atom above another structure of this formula, one from OQMD in space group P-3m1.", "The magnetic order is undecided, since the lowest states are too close to rank with confidence. One of them has opposed spins and no net moment, and the values are for another.", "This is the lowest state found from seven collinear starts. The list's distances and energies, per Cr, are from rougher runs with fewer k-points, on the structure relaxed from parallel spins. In the rougher runs, an opposed order at +0.2 meV per Cr has a gap in r²SCAN+U that is 0.09 eV wider than parallel spins'. The list leaves out further states, from +0.2 up.", "The electrons with a U may settle in several states, and this is the lowest that a search found in this cell."]}}